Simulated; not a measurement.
{"formula": "HfNi4Ir", "space_group": "F-43m", "property": "magnetocrystalline anisotropy and orbital moments", "method": {"name": "r²SCAN with spin–orbit coupling, by second variation with a local stand-in for r²SCAN's exchange–correlation kernel in the spins' response", "program": "dft", "known_error": "We haven't tested its orbital moments against measurements."}, "notes": ["Orbital moments are means over a site's atoms, within atomic spheres, in second variation, and positive where parallel to the atom's spin.", "The finest k-mesh has 512 points, with 53 empty bands and a smearing of 0.1 eV."], "caution": "The crystal's structure or ground state is in some doubt; see the notes after the results.", "structure": {"cell": {"a": 6.681}, "sites": [["Hf", "4a", 0, 0, 0], ["Ni", "16e", 0.6235, 0.6235, 0.6235], ["Ir", "4c", 0.25, 0.25, 0.25]], "relaxed_in": "r²SCAN", "starting_structure": "a calculated one from the Alexandria database"}, "values": {"anisotropy_constant_MJ_per_m3": null, "spin_magnetisation_T": 0.26, "orbital_moments_μB": {"spins along a": {"Hf": -0.006, "Ni": 0.006, "Ir": 0.085}}}, "ground_state": {"method": "r²SCAN", "program": "dft", "energy_above_hull_meV_per_atom": 1, "magnetic_order": "ferromagnetic"}, "notes_on_the_results": {"notes": ["Spin–orbit coupling is added to the collinear state by second variation. In r²SCAN the spin moments within atomic spheres are Hf −0.11, Ni 0.44, Ir 0.33 μB.", "The crystal and its order are cubic, so to second order in the coupling no direction is favoured. The fourth-order constant that is left isn't calculated. In a metal it is usually some hundredths of a MJ/m³, but can be much more where an atom has a large orbital moment.", "The remaining notes are on the crystal's structure and ground state.", "DFT often gives a metal weak moments that the real one lacks, so this one's may not be real."]}, "run_times": {"this_property": ["r²SCAN single point with force-theorem magnetic anisotropy (6 atoms, 8×8×8 k-mesh, spin-polarised): 53 s on 4 vCPUs (AMD EPYC)."]}}